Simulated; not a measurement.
{"material": "WSTe on WS₂", "family": "stacked monolayers of transition-metal dichalcogenides", "design": {"first": "WS2", "second": "WSTe"}, "what": "The band offsets of one monolayer on another. The barrier for an electron is the second sheet's conduction edge less the first's, and for a hole the first's valence edge less the second's. Where a sheet's two faces are of different elements, the one named last faces the other sheet. A polar sheet's free structure may be given either way up. No sheet's stability was tested. Structures are Cartesian, in Å.", "method": "Each free sheet is relaxed in r²SCAN+rVV10 within its structure type, after a rough relaxation in PBEsol. Its band edges against the vacuum are HSE06's, with r²SCAN's shift by spin–orbit coupling. A slightly strained common cell, relaxed in r²SCAN+rVV10, adds the dipole that joining makes. It stands for a twisted or incommensurate stack, on which the spacing and binding depend. The sheets' mixing of states and screening of each other are left out, as are excitons, and an alloy is one ordered cell. All is in VASP, without spin polarisation.", "check_against_measurements": {"summary": "Five measured barriers for electrons, all between dichalcogenides of Mo, W or Pt, were missed by 0.07 eV on average, and the difference between two that share a sheet by 0.13 eV, against 0.29 for predicting no change. Three are differences of excitons' energies that neglect their binding, so are probably too small (Baranowski 2017, Catanzaro 2023, Zhao 2024), one is converted from a valence offset (Li 2021, with Goryca 2019's gaps), and the only one from tunnelling spectra was missed by 0.26 eV (Zhang 2025). No polar sheet, no sheet of Zr, Hf or Pd, and no gap or binding energy was checked.", "properties": {"barrier for electrons": {"bar": "missed, with only five measured junctions and four independent changes, where it asks for six of each (their error in a change was 0.13 eV, against 0.29 for predicting none)", "least_change_taken_as_resolved": "0.3 eV"}}, "failed": {"barrier for holes": "an error in a change of 1.12 eV, against a bar of 0.35 and 1.07 for predicting no change, mostly through three doubtful measurements among nine"}}, "first": {"name": "WS2", "formula": "WS2", "structure_type": "trigonal prisms, like MoS₂", "edges_against_the_facing_vacuum_eV": {"r2SCAN": {"valence": -5.894, "conduction": -3.929}, "HSE06": {"valence": -6.093, "conduction": -3.777}, "HSE06_with_spin_orbit_shift": {"valence": -5.878, "conduction": -3.834}}, "edges_in_this_cell's_zone": ["K", "K"], "gap_eV": 2.044, "least_direct_gap_eV": 2.044, "vacuum_rise_from_far_to_facing_side_eV": -0.0, "before_relaxing": {"symbols": ["S", "W", "S"], "cell": [[3.1702, 0.0, 0.0], [-1.5851, 2.745474, 0.0], [0.0, 0.0, 17.166287]], "positions": [[0.0, 1.830316, 7.0], [0.0, 0.0, 8.583144], [0.0, 1.830316, 10.166287]]}, "relaxed": {"symbols": ["S", "W", "S"], "cell": [[3.173337, 0.0, 0.0], [-1.586668, 2.74819, 0.0], [0.0, 0.0, 17.126216]], "positions": [[-0.0, 1.832127, 7.0], [-0.0, 0.0, 8.563108], [-0.0, 1.832127, 10.126216]]}}, "second": {"name": "WSTe", "formula": "WTeS", "structure_type": "trigonal prisms, like MoS₂", "edges_against_the_facing_vacuum_eV": {"r2SCAN": {"valence": -4.419, "conduction": -3.064}, "HSE06": {"valence": -4.64, "conduction": -2.903}, "HSE06_with_spin_orbit_shift": {"valence": -4.597, "conduction": -2.948}}, "edges_in_this_cell's_zone": ["0.06 Å⁻¹ from Γ", "K"], "gap_eV": 1.649, "least_direct_gap_eV": 1.746, "vacuum_rise_from_far_to_facing_side_eV": -1.481, "before_relaxing": {"symbols": ["S", "W", "Te"], "cell": [[3.1702, 0.0, 0.0], [-1.5851, 2.745474, 0.0], [0.0, 0.0, 17.635568]], "positions": [[0.0, 1.830316, 7.0], [0.0, 0.0, 8.583144], [0.0, 1.830316, 10.635568]]}, "relaxed": {"symbols": ["S", "W", "Te"], "cell": [[3.349885, 0.0, 0.0], [-1.674943, 2.901086, 0.0], [0.0, 0.0, 17.371237]], "positions": [[-0.0, 1.934057, 7.0], [-0.0, 0.0, 8.476005], [-0.0, 1.934057, 10.371237]]}}, "alignment": "type II, with electrons in WS₂ and holes in WSTe, 0.87 eV apart", "barriers_from_first_into_second_eV": {"electron": 0.777, "hole": -1.172}, "stack": {"principal_strains": [[0.0071, 0.0071], [-0.007, -0.007]], "spacing_A": 3.677, "rigid_binding_meV_per_A2": 18.47, "rise_of_second_sheet_by_the_dipole_eV": -0.109, "before_relaxing": {"symbols": ["S", "W", "S", "S", "W", "S", "S", "W", "S", "S", "W", "S", "S", "W", "S", "S", "W", "S", "S", "W", "S", "S", "W", "S", "S", "W", "S", "S", "W", "S", "S", "W", "S", "S", "W", "S", "S", "W", "S", "S", "W", "Te", "S", "W", "Te", "S", "W", "Te", "S", "W", "Te", "S", "W", "Te", "S", "W", "Te", "S", "W", "Te", "S", "W", "Te", "S", "W", "Te", "S", "W", "Te", "S", "W", "Te", "S", "W", "Te"], "cell": [[11.523272, 0.0, 0.0], [5.761637, 9.979448, 0.0], [0.0, 0.0, 23.989453]], "positions": [[10.193665, 7.932382, 7.0], [8.864056, 9.211798, 8.563108], [10.193665, 7.932382, 10.126216], [13.296084, 7.164732, 7.0], [11.966475, 8.444148, 8.563108], [13.296084, 7.164732, 10.126216], [4.875231, 6.397082, 7.0], [15.068895, 7.676499, 8.563108], [4.875231, 6.397082, 10.126216], [7.977651, 5.629432, 7.0], [6.648042, 6.908849, 8.563108], [7.977651, 5.629432, 10.126216], [11.08007, 4.861782, 7.0], [9.750461, 6.141199, 8.563108], [11.08007, 4.861782, 10.126216], [2.659217, 4.094133, 7.0], [12.852881, 5.373549, 8.563108], [2.659217, 4.094133, 10.126216], [5.761637, 3.326483, 7.0], [4.432028, 4.605899, 8.563108], [5.761637, 3.326483, 10.126216], [8.864056, 2.558833, 7.0], [7.534447, 3.838249, 8.563108], [8.864056, 2.558833, 10.126216], [11.966475, 1.791183, 7.0], [10.636866, 3.070599, 8.563108], [11.966475, 1.791183, 10.126216], [3.545623, 1.023533, 7.0], [2.216014, 2.30295, 8.563108], [3.545623, 1.023533, 10.126216], [6.648042, 0.255883, 7.0], [5.318433, 1.5353, 8.563108], [6.648042, 0.255883, 10.126216], [15.512098, 9.467682, 7.0], [8.420852, 0.76765, 8.563108], [15.512098, 9.467682, 10.126216], [7.091246, 8.700032, 7.0], [0.0, 0.0, 8.563108], [7.091246, 8.700032, 10.126216], [13.753818, 6.822966, 16.989453], [14.71409, 8.486207, 15.513448], [13.753818, 6.822966, 13.618216], [10.872999, 5.159725, 16.989453], [11.833272, 6.822965, 15.513448], [10.872999, 5.159725, 13.618216], [10.872999, 1.833242, 16.989453], [11.833272, 3.496483, 15.513448], [10.872999, 1.833242, 13.618216], [7.992182, 6.822966, 16.989453], [8.952455, 8.486207, 15.513448], [7.992182, 6.822966, 13.618216], [7.992181, 3.496483, 16.989453], [8.952454, 5.159724, 15.513448], [7.992181, 3.496483, 13.618216], [7.992181, 0.17, 16.989453], [8.952454, 1.833241, 15.513448], [7.992181, 0.17, 13.618216], [5.111364, 5.159725, 16.989453], [6.071637, 6.822965, 15.513448], [5.111364, 5.159725, 13.618216], [5.111363, 1.833242, 16.989453], [6.071636, 3.496483, 15.513448], [5.111363, 1.833242, 13.618216], [10.873, 8.486207, 16.989453], [6.071636, 0.17, 15.513448], [10.873, 8.486207, 13.618216], [2.230546, 3.496483, 16.989453], [3.190818, 5.159724, 15.513448], [2.230546, 3.496483, 13.618216], [2.230545, 0.17, 16.989453], [3.190818, 1.833241, 15.513448], [2.230545, 0.17, 13.618216], [5.111364, 8.486207, 16.989453], [0.31, 0.17, 15.513448], [5.111364, 8.486207, 13.618216]]}, "relaxed": {"symbols": ["S", "W", "S", "S", "W", "S", "S", "W", "S", "S", "W", "S", "S", "W", "S", "S", "W", "S", "S", "W", "S", "S", "W", "S", "S", "W", "S", "S", "W", "S", "S", "W", "S", "S", "W", "S", "S", "W", "S", "S", "W", "Te", "S", "W", "Te", "S", "W", "Te", "S", "W", "Te", "S", "W", "Te", "S", "W", "Te", "S", "W", "Te", "S", "W", "Te", "S", "W", "Te", "S", "W", "Te", "S", "W", "Te", "S", "W", "Te"], "cell": [[11.523272, 0.0, 0.0], [5.761637, 9.979448, 0.0], [0.0, 0.0, 24.178356]], "positions": [[10.19389, 7.932225, 7.000431], [8.863221, 9.212083, 8.556193], [10.190632, 7.930539, 10.108776], [13.295527, 7.164268, 7.00016], [11.965371, 8.44492, 8.555038], [13.293647, 7.167134, 10.106534], [4.874069, 6.397785, 7.000632], [15.06873, 7.677015, 8.555469], [4.875575, 6.398694, 10.112682], [7.977335, 5.63072, 7.000637], [6.648095, 6.908636, 8.556935], [7.978389, 5.625652, 10.112859], [11.079734, 4.862211, 7.0], [9.749461, 6.140449, 8.554723], [11.08154, 4.859263, 10.105286], [2.658029, 4.093322, 7.00012], [12.853275, 5.373408, 8.553823], [2.661416, 4.097358, 10.109342], [5.761523, 3.326514, 7.000828], [4.432631, 4.60715, 8.555942], [5.762475, 3.326858, 10.114331], [8.86506, 2.559291, 7.000725], [7.53529, 3.837326, 8.556422], [8.86459, 2.556048, 10.113961], [11.966633, 1.790582, 7.00033], [10.637136, 3.069345, 8.554585], [11.968036, 1.791894, 10.109838], [3.5452, 1.02226, 7.000791], [2.216624, 2.303279, 8.555823], [3.545779, 1.025421, 10.114337], [6.648907, 0.255184, 7.000797], [5.317674, 1.535204, 8.556659], [6.644653, 0.256222, 10.114619], [15.51222, 9.467973, 7.000567], [8.420119, 0.767266, 8.556524], [15.51041, 9.467497, 10.111766], [7.090534, 8.699953, 7.000608], [-0.000125, -0.000285, 8.555858], [7.091807, 8.699845, 10.112074], [13.753795, 6.822854, 17.178307], [14.715621, 8.486734, 15.694268], [13.755986, 6.821184, 13.791022], [10.872668, 5.159644, 17.178356], [11.834369, 6.823701, 15.695486], [10.872033, 5.161523, 13.792095], [10.8728, 1.832947, 17.178138], [11.833018, 3.496532, 15.695174], [10.870401, 1.833987, 13.787882], [7.991759, 6.823052, 17.178139], [8.953245, 8.487, 15.693967], [7.99268, 6.824729, 13.787478], [7.991881, 3.49647, 17.177895], [8.951857, 5.16089, 15.694662], [7.990581, 3.497943, 13.786065], [7.992206, 0.169863, 17.17794], [8.952476, 1.83419, 15.693973], [7.993618, 0.17063, 13.786168], [5.111112, 5.159684, 17.178], [6.071942, 6.823241, 15.693625], [5.111471, 5.157193, 13.786674], [5.111073, 1.832983, 17.177809], [6.07178, 3.496539, 15.693869], [5.112233, 1.832603, 13.784999], [10.872748, 8.48611, 17.178143], [6.073216, 0.170742, 15.694197], [10.876231, 8.488156, 13.788891], [2.230231, 3.496098, 17.17821], [3.191706, 5.158834, 15.694962], [2.229128, 3.494072, 13.789833], [2.230178, 0.169674, 17.178096], [3.191589, 1.832469, 15.694178], [2.230779, 0.170262, 13.786467], [5.111285, 8.486117, 17.178141], [0.310344, 0.170289, 15.693522], [5.112111, 8.485319, 13.786607]]}}, "run_times": ["r²SCAN+rVV10 relaxation of a free sheet in VASP, on 10×10 k-points, 2 runs (3 atoms): 177 to 247 s each on 16 vCPUs (AMD EPYC, Intel Xeon).", "r²SCAN and HSE06 bands of a free sheet in VASP, on 18×18 k-points, 2 runs (3 atoms): 328 to 421 s each on 16 vCPUs (AMD EPYC).", "r²SCAN bands of a free sheet with spin–orbit coupling in VASP, on 36×36 k-points, 2 runs (3 atoms): 400 to 406 s each on 16 vCPUs (AMD EPYC, Intel Xeon).", "r²SCAN+rVV10 search for the stack's spacing in VASP, on 2×2 k-points (75 atoms): 2,959 s on 60 vCPUs (Intel Xeon).", "r²SCAN+rVV10 relaxation of the stack in VASP, on 2×2 k-points (75 atoms): 689 s on 60 vCPUs (AMD EPYC).", "r²SCAN+rVV10 energy and dipole of the stack in VASP, on 2×2 k-points (75 atoms): 360 s on 60 vCPUs (AMD EPYC).", "r²SCAN+rVV10 energy and dipole of the stack's lower sheet in VASP, on 2×2 k-points (39 atoms): 245 s on 60 vCPUs (Intel Xeon).", "r²SCAN+rVV10 energy and dipole of the stack's upper sheet in VASP, on 2×2 k-points (36 atoms): 206 s on 60 vCPUs (AMD EPYC)."]}